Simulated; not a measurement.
{"formula": "PbFe12O19", "space_group": "P6_3/mmc", "property": "relaxed structure and ground state", "method": {"name": "RPBE", "program": "dft", "in_general": "The crystal is relaxed with density functional theory in a plane-wave PAW code, using RPBE, a GGA functional, with spin. DFT starts from a learned potential's guess (PET-MAD or PET-OMat) where that lies near the starting structure, and from the starting structure too where the guess goes far. A few collinear magnetic orders are tried wherever a moment survives, and the relaxation keeps the starting symmetry unless such an order lowers it. All this is at 0 K, for perfectly ordered crystals, without zero-point energy, spin–orbit coupling, a Hubbard U or long-range dispersion forces.", "caveats": ["Spin–orbit coupling, which is left out, may narrow or close this gap. In our tests on 186 insulators with lead, pooled over methods from PBE and r²SCAN to hybrids and G₀W₀, it took 0.3 eV off the gap in the median, and up to 1.4."]}, "values": {"volume_Å3_per_atom": 11.2, "density_g_per_cm3": 5.47, "formation_energy_eV_per_atom": -1.137, "band_gap_eV": 0.19, "least_direct_gap_eV": 0.49, "magnetic_order": "ferrimagnetic", "net_spin_moment_μB_per_formula_unit": 20.0, "largest_atomic_spin_moment_μB": 3.64}, "structure": {"cell": {"a": 5.939, "c": 23.476}, "sites": [["Pb", "2c", "1/3", "2/3", 0.25], ["Fe", "2a", 0, 0, 0], ["Fe", "2b", 0, 0, 0.25], ["Fe", "4f", "1/3", "2/3", 0.5259], ["Fe", "4f", "1/3", "2/3", 0.6904], ["Fe", "12k", 0.1693, 0.3386, 0.1088], ["O", "4e", 0, 0, 0.1512], ["O", "4f", "1/3", "2/3", 0.0555], ["O", "6h", 0.818, 0.636, 0.25], ["O", "12k", 0.1589, 0.3178, 0.5518], ["O", "12k", 0.499, 0.998, 0.1512]], "relaxed_in": "RPBE", "starting_structure": "a calculated one from the Materials Project", "before_relaxation": {"space_group": "P6_3/mmc", "cell": {"a": 5.966, "c": 23.222}, "sites": [["Pb", "2c", "1/3", "2/3", 0.25], ["Fe", "2a", 0, 0, 0], ["Fe", "2b", 0, 0, 0.25], ["Fe", "4f", "1/3", "2/3", 0.5269], ["Fe", "4f", "1/3", "2/3", 0.6909], ["Fe", "12k", 0.1678, 0.3356, 0.1085], ["O", "4e", 0, 0, 0.1522], ["O", "4f", "1/3", "2/3", 0.0562], ["O", "6h", 0.8174, 0.6348, 0.25], ["O", "12k", 0.1518, 0.3036, 0.5505], ["O", "12k", 0.4976, 0.9952, 0.1498]]}}, "notes_on_the_results": {"notes": ["Relaxed PbFe₁₂O₁₉: space group P6_3/mmc, 64 atoms in the primitive cell, 11.20 Å³ per atom, 5.47 g/cm³", "Neighbours: Pb has 12 O (6 at 2.88 and 6 at 2.97 Å) [PbO₁₂ anticuboctahedron]. Fe1 and Fe4 have 6 O at 1.95 to 2.09 Å [FeO₆ octahedron, angles 80 to 100°]. Fe2 has 5 O (3 at 1.87 and 2 at 2.32 Å) [distorted FeO₅ trigonal bipyramid]. Fe3 has 4 O (3 at 1.90 and 1 at 1.91 Å) [FeO₄ tetrahedron]. Fe5 has 6 O at 1.97 to 2.16 Å [FeO₆ octahedron, angles 82 to 97°]. O1 has 4 Fe (3 at 2.01 and 1 at 2.32 Å). O2 and O4 have 4 Fe at 1.90 to 2.16 Å. O3 has 3 Fe (1 at 1.87 and 2 at 2.09 Å) and 2 Pb at 2.97 Å. O5 has 3 Fe (1 at 1.95 and 2 at 1.97 Å) and 1 Pb at 2.88 Å. The shortest Fe–Fe distance is 2.80 Å and Pb–Fe 3.43 Å.", "Formation energy: −1.137 eV per atom, from fcc Pb (space group Fm-3m), ferromagnetic bcc Fe (space group Im-3m) and O₂ molecules.", "Magnetism: ferrimagnetic, with a net moment of 20.00 μB per formula unit (μ₀M = 0.650 T). Spins are parallel out to 3.09 Å, and opposed in all of the Fe1–Fe3 pairs at 3.48 Å and in all of the Fe4–Fe5 pairs at 3.53 Å. The moments within atomic spheres, whose radii are about 0.4 of each atom's shortest bond and so grow with it, are Fe1 3.64, Fe2 3.35, Fe3 −3.28, Fe4 −3.29, Fe5 3.59, O1 0.41, O2 0.12, O3 0.07, O4 0.09, O5 0.19 μB.", "This is the lowest state found from 110 collinear starts. On one structure close to the final one, rougher runs with fewer k-points give the states these energies in meV per Fe, by the share of pairs that are opposed: this order (none of Fe4–Fe4 at 2.80 Å, none of Fe1–Fe5 at 3.09 Å, all of Fe1–Fe3 at 3.48 Å and all of Fe2–Fe4 at 3.70 Å), −419; none of Fe4–Fe4 at 2.80 Å, none of Fe1–Fe5 at 3.09 Å, all of Fe1–Fe3 at 3.48 Å and none of Fe2–Fe4 at 3.70 Å, −371; none of Fe4–Fe4 at 2.80 Å, all of Fe1–Fe5 at 3.09 Å, none of Fe1–Fe3 at 3.48 Å and all of Fe2–Fe4 at 3.70 Å, −359; all of Fe4–Fe4 at 2.80 Å, half of Fe1–Fe5 at 3.09 Å, half of Fe1–Fe3 at 3.48 Å and half of Fe2–Fe4 at 3.70 Å, −322; parallel, 0. With each relaxed and with the full k-points, this state lies 329 meV per Fe below parallel spins. The list leaves out further states, from −322 up.", "Band gap (RPBE): 0.19 eV, from the top of the valence bands at a point near k = (0.07, 0, 0) in the majority spin to the bottom of the conduction bands at Γ in the other. At their nearest, the two edges' k-points lie 0.09 Å⁻¹ apart. The least direct gap within one spin is 0.49 eV, at Γ. Spin–orbit coupling, which is left out, may narrow or close this gap. In our tests on 186 insulators with lead, pooled over methods from PBE and r²SCAN to hybrids and G₀W₀, it took 0.3 eV off the gap in the median, and up to 1.4. Here k is in the reciprocal axes of the conventional cell."]}, "run_times": {"this_calculation": ["The learned potential PET-OMat, first guess at the structure, which DFT may not use (64 atoms): 9 s on 4 vCPUs (Intel Xeon).", "RPBE single point, 3 runs (64 atoms): from 24 s (50 k-points, light settings) to 2.2 min (16 k-points, spin-polarised) on 4 vCPUs, summing to 3.4 min.", "RPBE single point, 98 runs (spin-polarised): from 16 s (64 atoms, 50 k-points, light settings) to 5.1 min (128 atoms, 36 k-points, light settings) on 16 vCPUs, summing to 1.9 h.", "RPBE single point (64 atoms, 243 k-points, spin-polarised): 12 min on 32 vCPUs (AMD EPYC).", "RPBE relaxation, 13 runs (64 atoms, spin-polarised): from 52 s (98 k-points, 3 steps) to 15 min (98 k-points, 12 steps) on 16 vCPUs, summing to 67 min.", "RPBE single point, 12 runs (64 atoms, 50 k-points, spin-polarised, light settings): 2.2 to 16 min each on 16 vCPUs, summing to 63 min.", "RPBE single point (64 atoms, 50 k-points, spin-polarised, light settings): 1.7 min on 32 vCPUs (AMD EPYC).", "RPBE relaxation, with its SCF unconverged, 2 runs (64 atoms, 98 k-points, spin-polarised): 46 min and 7.9 h (17 steps) on 16 vCPUs (AMD EPYC).", "RPBE relaxation, out of memory (64 atoms, 98 k-points, spin-polarised): 9 s on 32 vCPUs (AMD EPYC).", "RPBE single point with band energies, 2 runs (64 atoms, 98 k-points, spin-polarised): 62 s (bands at 13 k-points) and 1.8 min (bands at 46 k-points) on 16 vCPUs (AMD EPYC).", "Together these used 212 vCPU-hours."]}}